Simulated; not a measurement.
{"step": "W(CH3)Cl5* → WCl5* + CH3*", "face": "W(110)", "about": "Part of a network of reactions for the thermal atomic layer deposition of W on itself. The slab was cut from the crystal at rev-vdW-DF2's lattice (a = 3.172 Å), and is 6.7 Å thick, with its lowest 50% of atoms held. In rev-vdW-DF2's tests of this slab with Cl, CO and an adatom, a finer k-mesh than the energies' moved an energy of adsorption by up to 0.04 eV (2.1%), a wider cell (where the site was the same) by 0.010 eV (0.5%), and more held layers by 0.02 eV (0.8%), where the percentages are of those energies' mean size.", "method": "Plane-wave PAW DFT in our DFT code. rev-vdW-DF2 made the structures and vibrations, from starts that learned potentials proposed, and r²SCAN+rVV10, optB88-vdW and RPBE are single points on those structures. optB88-vdW is close kin to rev-vdW-DF2, so their agreement shows little, and RPBE has no dispersion, so it binds large fragments too weakly. A star marks what is adsorbed. Each fragment is alone in its cell on a clean face, where a film that grows is crowded and rough. Energies are electronic, with no zero-point energy unless they say so. The slab is W64, with its lowest 32 atoms held, in a cell of 1.14 nm² by 25 Å, with a dipole correction. Its k-mesh is 3×3 for structures and 3×3 for energies, which are extrapolated from a Gaussian smearing of 0.2 eV. Each energy had a search for lower electronic states. rev-vdW-DF2's also tested for a magnet, and the other methods have spin only where it found one. Wavenumbers are with the slab held still, so by the reduced mass the stretch of a bond to one of its atoms is too low, by up to about half where that atom is much the lighter. Reactants and products are each at their lowest found, and apart, from runs that aren't among those timed here. For a metal complex that any cycle doses, a whole silane, H2, O2, O3 and N2O, that is only among the forms in which it lands from the gas. Atoms count as bonded within 1.22 times the sum of their covalent radii plus 0.1 Å, and hollows of different stacking aren't told apart.", "search": "The learned potential PET-MAD began 36 scans and 80 guesses with the bonds half made, and refined the lowest. Another learned potential climbed from 32 copies of the lowest tops. A second search began from a low pose of W(CH3)Cl5* that DFT had relaxed. DFT tried 3 of the lowest paths, and a lower one may exist. Moves between sites and conformers are taken to be faster than the step. One calculator jumped between all these structures, which is the likely cause of any warning on its trajectory's energy.", "known_errors": ["Against 15 barriers of small molecules on Ru, Rh, Ir and NiAl, derived from measurements (three are those of functionals that match molecular beams, one of them RPBE), the mean absolute error was 0.41 eV (46% of the mean size) in rev-vdW-DF2, 0.50 (55%) in r²SCAN+rVV10, 0.35 (39%) in optB88-vdW and 0.16 (18%) in RPBE. On average rev-vdW-DF2 put the 7 from the gas 0.56 eV (77%) too low, the 5 splittings on the surface 0.29 eV (31%) too low and the 3 recombinations 0.28 eV (22%) too high. In rev-vdW-DF2, 29 differences between them of over 0.2 eV (0.87 on average) were 58% off, and 86% had the right sign. So rev-vdW-DF2 missed our pass mark (0.2 eV and 25%, with differences under 50% off and 85% right in sign). RPBE met it. Trends between faces are barely tested. No measured case had a halogen, a precursor or a large ligand, or was on Mo or a silicide.", "In all 26 whole reactions that were checked against tabulated enthalpies (of metal halides, carbonyls and RuO₄), all four methods put the way from the gaseous precursor to the film too far uphill, by a mean 1.6 to 1.9 eV a molecule (47% to 57% of the mean size). Their spread doesn't show this error, and how it's shared among the steps is unknown.", "A random 162 steps were searched again on PET-MAD alone, about three times as hard and from another seed. In rev-vdW-DF2 its top was over 0.1 eV lower (about 14% of a typical barrier) in 24, and that much higher in 11. Only 10 of the lower ones were converged saddles that lead to the products, and those were at most 0.5 eV lower.", "As a test of the program alone, VASP made r²SCAN+rVV10 single points on the same structures for 1099 steps of smaller fragments without spin. Its barriers differed from our DFT code's by a mean 0.004 eV (0.6% of their mean size), and by at most 0.03."], "outcome": "On the lowest proposed path DFT couldn't converge this step's saddle, so the barrier is only an estimate, which may be too high or too low. The top is no stationary point: DFT relaxed it with its reacting coordinates held where PET-MAD's path was highest, and with springs on any other bond within the adsorbate that was about to part. Its distances from the slab were held too, as a first relaxation slid away from that point or was otherwise unsound. ", "reaction_energy_eV": {"rev-vdW-DF2": -3.31, "r²SCAN+rVV10": -3.54, "optB88-vdW": -3.11, "RPBE": -3.04, "range": "0.50 eV, 15% of their mean size (0.43 eV without RPBE)", "signs": "agree"}, "in_rev-vdW-DF2": {"apart": {"W(CH3)Cl5*": "W to 1 W; C to 1 W; H to 1 W; Cl to 2 W (×2); Cl to 1 W", "WCl5*": "W to 4 W; Cl to 1 W (×2); Cl to 2 W (×2)", "CH3*": "C to 3 W"}, "at_the_top": {"bonds_to_the_slab_Å": {"Cl7–W(s)": [2.5, 2.72], "Cl8–W(s)": [2.54, 2.61, 2.65], "Cl10–W(s)": [2.47]}, "own_bonds_Å": {"W1–C2": 2.15, "W1–Cl6": 2.28, "W1–Cl7": 2.55, "W1–Cl8": 2.72, "W1–Cl9": 2.29, "W1–Cl10": 2.48}, "bader_charge_e": -1.32, "bader_charges_e": {"W1": 1.75, "C2": -0.34, "Cl6": -0.47, "Cl7": -0.61, "Cl8": -0.64, "Cl9": -0.48, "Cl10": -0.59}, "work_function_eV": {"clean": 5.02, "with_it": 5.3}, "d_band_centre_of_the_bonded_atoms_when_clean_eV": 0.0, "moment_of_the_cell_μB": 1.91, "largest_move_of_a_slab_atom_Å": 0.08, "wavenumbers_cm-1": "10 26 29 46 54 66 89 95 112 123 131 149 159 162 171 192 225 261 263 345 362 484 657 666 1169 1373 1375 2921 2997 3017", "structure_Å": "W1 0.00 0.00 3.73; C2 1.77 -0.70 4.74; H3 1.49 -1.50 5.46; H4 2.23 0.13 5.29; H5 2.50 -1.11 4.03; Cl6 -1.56 -0.91 5.13; Cl7 1.73 1.10 2.23; Cl8 -1.87 0.88 1.97; Cl9 -0.12 2.08 4.69; Cl10 -0.09 -2.13 2.48; W(s) 2.21 0.03 0.03; W(s) 1.23 2.64 0.04; W(s) -3.37 0.02 0.01; W(s) -0.57 -0.01 -0.03; W(s) -1.53 2.64 0.01; W(s) 0.33 -2.57 0.08"}}, "notes": ["In RPBE the top lies below the reactants or the products, so the barrier is only the rise to the higher of those."], "run_times": ["a search for a fragment's poses with the learned potential PET-MAD (74 atoms): 671 s on 16 vCPUs (Intel Xeon).", "a search for a step's saddles with the learned potential PET-MAD, 2 runs (74 atoms): 780 to 3,764 s each on 16 vCPUs (Intel Xeon).", "rev-vdW-DF2 search for a saddle and its ends in our DFT code, with the learned potential PET-MAD choosing the steps (74 atoms): 8,984 s on 16 vCPUs (AMD EPYC).", "rev-vdW-DF2 relaxation of a slab in our DFT code (64 atoms): 78 s on 16 vCPUs (Intel Xeon).", "rev-vdW-DF2 single point on a slab in our DFT code, with a search for lower electronic states, 3 runs (64 to 74 atoms): 122 to 375 s each on 16 vCPUs (AMD EPYC, Intel Xeon).", "r²SCAN+rVV10 single point on a slab in our DFT code, with a search for lower electronic states, 2 runs (64 to 74 atoms): 151 to 399 s each on 16 vCPUs (AMD EPYC).", "optB88-vdW single point on a slab in our DFT code, with a search for lower electronic states, 2 runs (64 to 74 atoms): 45 to 446 s each on 16 vCPUs (AMD EPYC).", "RPBE single point on a slab in our DFT code, with a search for lower electronic states, 2 runs (64 to 74 atoms): 29 to 272 s each on 16 vCPUs (AMD EPYC, Intel Xeon).", "searches for saddles and their ends with a learned potential, and not DFT (74 atoms): 50 s on one shared H100.", "rev-vdW-DF2 relaxation of a held top in our DFT code, with the learned potential PET-MAD choosing the steps (74 atoms): 268 s on 16 vCPUs (AMD EPYC).", "rev-vdW-DF2 force constants of an adsorbate by finite differences in our DFT code, 2 runs (74 atoms): 1,471 to 5,326 s each on 16 vCPUs (AMD EPYC, Intel Xeon)."]}